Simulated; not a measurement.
{"formula": "AgMn(SeO4)2", "space_group": "C2/m", "property": "orbital make-up of the electronic states", "method": {"name": "r²SCAN, with Löwdin's projections of the states", "program": "our DFT code", "known_error": "In our tests on 61 crystals, our DFT code and VASP agreed within 0.05 eV on a centre and 1 point on a share nine times in ten, but another choice of orbitals often changes a share by 10 to 60% of itself, and typically moves a centre by 0.1 eV, or by 0.3 for an early metal's d and 0.7 for a metal's p."}, "notes": ["Our DFT code projects the states on free atoms' orbitals, made orthogonal by Löwdin's method, and our own script averages over energy, so counts and shares are approximate.", "A shell's centre is the mean energy of the middle 80% of its filled states, over all its element's atoms, and its marks are the means around their 10% and 90% points. Its count includes its share of the bonds, so a formally empty shell has one too.", "What a shell has below the lowest energy that is counted, as in the 2s bands of N, O and F, is left out, so its count can be short.", "Energies are from the valence-band top, and states are counted down to −12 eV. A shell may have gaps between its marks, so its centre is a mean and needn't be a level. Weight in a distant band can pull a mark far out, and the centre too.", "The shares of the highest filled and the lowest empty state are means over any states that are degenerate with them. Those within 0.3 eV can differ, since a flatter band nearby can outweigh that state.", "The rest of the states lies in shells that aren't named, such as most elements' outer s, or in no orbital, as between the atoms. Most metals' empty p shells aren't projected on, so their neighbours' counts and shares take in part of that weight.", "These states are calculated without spin–orbit coupling, which would split Se 4p.", "The remaining notes are on the crystal's structure and ground state.", "r²SCAN can choose the wrong magnetic order, or give one to a crystal that really has none."], "caution": "The crystal's structure or ground state is in some doubt; see the notes after the results.", "values": {"filled_shells": {"Ag 4d": {"electrons_per_atom": 9.9, "centre_eV": -1.16, "lower_mark_eV": -2.9, "upper_mark_eV": -0.4}, "Mn 3d": {"electrons_per_atom": 4.9, "centre_eV": -3.36, "lower_mark_eV": -6.5, "upper_mark_eV": -1.0}, "Se 4p": {"electrons_per_atom": 1.4, "centre_eV": -6.98, "lower_mark_eV": -8.0, "upper_mark_eV": -3.9}, "O 2p": {"electrons_per_atom": 4.9, "centre_eV": -4.0, "lower_mark_eV": -7.8, "upper_mark_eV": -1.8}}, "shares_within_0.3_eV_of_the_valence_band_top_percent": {"Ag 4d": 41, "O 2p": 35, "Mn 3d": 20, "Se 4p": 1, "the rest": 3}, "shares_within_0.3_eV_of_the_conduction_band_bottom_percent": {"Mn 3d": 53, "O 2p": 32, "Ag 4d": 3, "Se 4p": 2, "the rest": 10}, "shares_of_the_highest_filled_state_percent": {"Ag 4d": 40, "O 2p": 37, "Mn 3d": 20, "the rest": 3}, "shares_of_the_lowest_empty_state_percent": {"Mn 3d": 54, "O 2p": 30, "Se 4p": 2, "Ag 4d": 1, "the rest": 13}}, "structure": {"cell": {"a": 7.993, "b": 5.551, "c": 7.284, "beta": 93.92}, "sites": [["Ag", "2a", 0, 0, 0], ["Mn", "2c", 0, 0, 0.5], ["Se", "4i", 0.3682, 0, 0.7259], ["O", "4i", 0.2342, 0, 0.5383], ["O", "4i", 0.2853, 0, 0.9217], ["O", "8j", 0.0136, 0.2566, 0.2935]], "relaxed_in": "r²SCAN", "starting_structure": "a calculated one, made by putting other elements into a structure from the Materials Project or the Crystallography Open Database and relaxing it with the learned potential PET-OMat"}, "ground_state": {"method": "r²SCAN", "program": "our DFT code", "energy_above_hull_meV_per_atom": 67, "magnetic_order": "antiferromagnetic"}, "notes_on_the_results": {"notes": ["The remaining notes are on the crystal's structure and ground state.", "Without a U, the gap in r²SCAN of a compound with moments on an open d shell can be several times too narrow."]}, "run_times": {"this_property": ["Our DFT code, r²SCAN single point with density of states (24 atoms, 112 k-points, 672-point k-mesh for the density of states, spin-polarised): 4.7 min on 16 vCPUs (AMD EPYC)."]}}